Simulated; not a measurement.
{"formula": "K2CeSe3", "space_group": "C2/m", "property": "Bader charges", "method": {"name": "r²SCAN+rVV10, with Bader's analysis of the density", "program": "our DFT code", "known_error": "In our tests on over 100 crystals, our DFT code's and VASP's mean charges of an element differed by 0.01 e in the median, and by about 0.3 e at most, in perchlorates, where our DFT code's match a calculation with all the electrons."}, "notes": ["A Bader charge is not an oxidation state: in a salt it's usually smaller, and in an alloy it also counts how the atoms share the space.", "Our own script averages the atoms' charges, and gives any maximum of the density on a bond between two like atoms of a non-metal or metalloid to those atoms.", "The remaining notes are on the crystal's structure and ground state.", "r²SCAN leaves the 4f electron of trivalent Ce at the Fermi level, which can make an insulator a metal. A partly filled 4f shell has several states in r²SCAN, and a calculation can end in one that is up to 0.1 eV per atom above the lowest.", "The gap in r²SCAN+rVV10 is typically 20 to 30% too narrow, by our tests."], "caution": "The crystal's structure or ground state is in some doubt; see the notes after the results.", "values": {"mean_charges_e": {"K": 0.8, "Ce": 1.87, "Se": -1.15}, "mean_basin_volumes_Å3": {"K": 21.7, "Ce": 19.9, "Se": 40.8}}, "structure": {"cell": {"a": 7.567, "b": 13.09, "c": 7.915, "beta": 108.74}, "sites": [["K", "2a", 0, 0, 0], ["K", "2d", 0, 0.5, 0.5], ["K", "4g", 0, 0.345, 0], ["Ce", "4h", 0, 0.1678, 0.5], ["Se", "4i", 0.2027, 0, 0.7095], ["Se", "8j", 0.2429, 0.1848, 0.2868]], "relaxed_in": "r²SCAN+rVV10", "starting_structure": "a calculated one, made by putting other elements into a structure from the Materials Project or the Crystallography Open Database and relaxing it with the learned potential PET-OMat"}, "ground_state": {"method": "r²SCAN+rVV10", "program": "our DFT code", "energy_above_hull_meV_per_atom": 0, "magnetic_order": "none"}, "notes_on_the_results": {"notes": ["The remaining notes are on the crystal's structure and ground state.", "Its Ce comes out tetravalent, with no moment, which is doubtful in a compound without N, O, F or Cl: in our tests Ce was trivalent in all 30 such compounds that had a gap and a measured structure, though most of their formulas ask for that. So the real crystal, if it exists, may have moments on Ce, and then a narrower gap or none, whatever the method's usual error."]}, "run_times": {"this_property": ["Our DFT code, r²SCAN+rVV10 single point with Bader charges (12 atoms, 96 k-points): 26 s on 16 vCPUs (AMD EPYC)."]}}